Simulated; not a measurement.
{"formula": "Sc4AsSe4", "space_group": "I4/m", "property": "surface energy and work function", "of": {"face": "(0 0 1)", "termination": "Sc4AsSe4, with Sc4AsSe4 at 2.74 Å beneath it as cut"}, "method": {"name": "r²SCAN on a slab", "program": "dft", "known_error": "In our r²SCAN tests, work functions were 0.2 eV too low on average and up to 0.7 (37 faces of 16 crystals), and five elements' mean surface energies within 21% of measurement; compounds' are untested."}, "notes": ["The surface stress is rough: in our test on one face of a metal, it went from 0.8 to 1.9 N/m with the mesh and the thickness.", "The cut breaks 10.8 Sc–Se (2.74 Å) bonds per nm², for the two new faces together.", "The slab is bare and stoichiometric. A learned potential (PET-OMat) chose its cut and starting positions, from which r²SCAN relaxed it. A reconstruction may have been missed, and no other thickness was tried."], "values": {"surface_energy_J_per_m2": 0.42, "work_function_eV": 3.79, "tensile_surface_stress_averaged_over_directions_N_per_m": 1.3, "outer_atoms_move_out_from_slab_middle_A": {"Sc": -0.17, "Se": 0.07, "As": 0.3}}, "structure": {"cell": {"a": 8.592, "c": 5.477}, "sites": [["Sc", "8h", 0.0975, 0.2881, 0], ["As", "2a", 0, 0, 0], ["Se", "8h", 0.1968, 0.5989, 0]], "relaxed_in": "r²SCAN", "starting_structure": "a calculated one from the Alexandria database", "slab": {"atoms": 36, "thickness_A": 11.0, "surface_cell": {"a": 8.59, "b": 8.59, "gamma": 90.0}}}, "ground_state": {"method": "r²SCAN", "program": "dft", "energy_above_hull_meV_per_atom": 78, "magnetic_order": "none"}, "run_times": {"this_property": ["The learned potential PET-OMat, first guess at the structure, which DFT may not use (9 atoms): 9 s on 4 vCPUs (AMD EPYC).", "The learned potential PET-OMat, screening and relaxations of candidate slabs, 3 runs (at most 112 atoms): from 36 s (1 face) to 3.0 min (14 faces) on 16 vCPUs (AMD EPYC), summing to 4.5 min.", "r²SCAN relaxation in a fixed cell, 4 runs (cell with vacuum): from 36 s (36 atoms, 25 k-points, 5 steps) to 1.7 min (54 atoms, 24 k-points, 5 steps) on 16 vCPUs, summing to 4.3 min.", "r²SCAN single point, 8 runs: from 31 s (36 atoms, 49 k-points, cell with vacuum) to 1.9 min (54 atoms, 54 k-points, cell with vacuum) on 16 vCPUs, summing to 8.5 min.", "Together these used 4.6 vCPU-hours.", "These runs were for 4 cuts of its faces together."]}}